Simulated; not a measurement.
{"material": "amorphous SiO₂/largely crystalline HfO₂ with an oxide layer of 75% Lu and 25% Ba", "family": "dipole layers between amorphous silica and largely crystalline hafnia", "design": {"dopant": "Lu", "codopant": "Ba", "share": 25}, "added_cations_1e14_per_cm2": {"Ba": 1.81, "Lu": 5.44}, "method": "Learned potentials made this structure. NEP89 quenched the two films, and PET-MAD relaxed them, and then, with every mass set to 25 u, melted the middle of the stack at 5000 K, held it at 3200 K for 4.5 ps, cooled it to 1400 K in 9 ps and then to 100 K, and relaxed it. r²SCAN at 500 eV (PAW, Γ point, dipole correction) then relaxed it for up to 12 steps, towards 0.12 eV/Å. Atoms tagged 0 stayed where the potentials put them, and those tagged 2 moved as one body. The undoped stacks' and crystalline oxides' values were calculated beforehand in the DFT code, with the same PAW files. A threshold shift is the vacuum step of a blank, which is the same stack with a layer of HfO₂, less this stack's.", "check_against_measurements": "This method missed its check: for six elements, differences between mean shifts were 0.32 V off, where 0.25 was allowed and predicting no change gives 0.44. That supports a large change's direction, and not its size. The other quantities are unchecked. No measured shift was compared for Ba. No measured shift was compared for Lu.", "limits": "There is no silicon channel, gate metal or fixed charge, and the layer was put at the interface by hand. The potentials have no explicit long-range electrostatics. PET-MAD's energies favour large dipoles more than r²SCAN's do, so it probably exaggerates differences between layers. The slab's free faces can set its gap. The melt's height is fixed by an assumed volume for each oxide, which the added thickness mostly repeats.", "note": "This is one small glass. Its step scatters from glass to glass by 0.6 to 1.2 V, depending on the layer, so only the mean of many is a prediction. A state's shares are as the DFT code divides it among the atoms, and another division would give other shares.", "zero_of_the_shifts": "The blank only adds HfO₂ to HfO₂, which should shift nothing, yet its vacuum step lies 0.26 ± 0.05 V from that of the stack with no layer, for an unknown cause. So the zero of these shifts is unsure by about that much, and those from the blank were mostly more negative than the measured ones.", "threshold_shift_of_all_cells_V": {"mean": -0.548, "standard_error": 0.073, "cells": 128, "mean_from_the_stack_with_no_layer": -0.284}, "r2SCAN": {"vacuum_step_hafnia_less_silica_eV": -1.351, "slab_gap_eV": 4.32, "highest_filled_state_shares": {"Si": 0.03, "O": 0.88, "Hf": 0.0, "Lu": 0.09, "Ba": 0.0}, "lowest_empty_state_shares": {"Si": 0.0, "O": 0.4, "Hf": 0.59, "Lu": 0.01, "Ba": 0.0}, "threshold_shift_V": -0.193, "largest_force_left_eV_per_angstrom": 0.106, "dopants": {"Ba": {"effective_coordination_number": 5.04, "oxygen_bond_angstrom": 2.699, "share_of_its_oxygens_on_Si": 0.45, "share_of_its_oxygens_on_Hf": 0.64}, "Lu": {"effective_coordination_number": 5.18, "oxygen_bond_angstrom": 2.191, "share_of_its_oxygens_on_Si": 0.5, "share_of_its_oxygens_on_Hf": 0.62}}, "Si_O_Si_bridges": 41, "oxygens_on_one_Si": 14, "O_O_bonds": 0}, "structure_from_the_learned_potentials": {"cell_angstrom": [10.5, 10.5, 29.0], "elements": "Si O Si Si Si O O O O Si O O Si O O O O O Si O O Si O O Si Si O Si O Si O O O O Si O O Si O Si O O O Si Si O Si Si Si O Si O O O Si O O O O O O O O Si O O O O O Si O O Hf O Hf O O O O O O Hf O O O Hf Hf O Hf O O Hf Hf Hf O O Hf O Hf O O Hf Hf Hf O Hf O O O Hf O O Hf Hf Hf O O O O O O Hf O O Hf O O O O O O O O O O Hf O O Hf Hf O O O O O O Lu O O Lu O O Lu Lu O Lu Ba O Ba Lu O O O", "tags": "0000100111000100000111001101100111011011100001101100001110011011110010002212121222122121222221112111211221222211221221211221112222211111121111111111111111111111111", "positions_angstrom": [[8.664, 9.329, 6.106], [10.185, 8.838, 6.045], [7.684, 6.596, 5.959], [7.259, 2.282, 8.385], [6.754, 9.091, 10.934], [2.057, 10.131, 6.027], [5.978, 1.662, 7.591], [0.3, 5.09, 9.7], [2.34, 5.753, 11.028], [2.778, 2.377, 8.966], [9.453, 3.037, 5.112], [3.985, 9.291, 7.502], [4.941, 5.082, 6.132], [9.83, 9.952, 9.423], [10.035, 4.465, 7.361], [1.264, 8.725, 8.091], [8.048, 9.364, 7.626], [1.68, 3.224, 8.158], [7.469, 8.053, 8.426], [1.257, 9.173, 13.627], [3.495, 7.505, 9.492], [1.795, 8.172, 14.846], [6.226, 5.941, 5.616], [8.746, 0.332, 5.496], [5.197, 4.398, 9.094], [3.779, 6.521, 10.802], [8.416, 2.32, 7.27], [8.973, 0.516, 10.327], [4.13, 3.191, 9.22], [5.539, 1.998, 6.045], [4.389, 0.881, 5.775], [10.47, 6.038, 12.179], [0.511, 7.736, 10.398], [8.015, 1.55, 9.569], [3.386, 0.126, 6.816], [2.134, 2.082, 10.404], [6.155, 5.216, 14.977], [2.026, 5.938, 5.98], [7.866, 10.277, 11.229], [0.776, 6.167, 10.801], [6.675, 3.696, 9.009], [6.88, 1.986, 5.123], [7.811, 8.13, 5.358], [4.512, 8.522, 8.804], [0.859, 4.606, 8.275], [1.598, 10.077, 10.594], [1.254, 1.052, 11.28], [1.22, 8.806, 6.469], [7.78, 5.267, 15.051], [4.916, 5.418, 10.334], [9.922, 4.499, 5.732], [8.8, 5.603, 5.337], [1.813, 5.718, 7.581], [5.887, 7.891, 8.285], [7.708, 8.296, 15.133], [10.136, 1.295, 11.154], [6.495, 8.576, 12.397], [4.932, 5.23, 7.736], [3.539, 5.602, 5.514], [5.324, 9.407, 10.088], [1.635, 1.413, 12.799], [0.9, 5.006, 5.216], [4.065, 7.344, 12.104], [0.723, 9.127, 9.574], [7.711, 8.085, 10.012], [8.269, 6.817, 14.565], [4.967, 3.49, 5.821], [1.839, 7.519, 5.727], [1.577, 9.228, 16.086], [8.409, 1.913, 5.699], [7.998, 6.759, 7.574], [3.024, 1.074, 8.06], [6.242, 5.192, 22.362], [7.354, 3.442, 22.072], [4.628, 10.434, 19.708], [10.075, 10.44, 21.874], [3.393, 5.058, 15.97], [7.684, 1.693, 23.886], [5.952, 1.751, 20.261], [4.876, 1.69, 23.837], [10.074, 3.435, 21.87], [3.578, 10.439, 23.461], [0.571, 10.411, 18.047], [2.106, 10.439, 22.069], [7.356, 10.444, 22.072], [2.071, 8.727, 18.264], [0.99, 1.689, 22.351], [3.374, 5.325, 19.666], [0.992, 8.689, 22.353], [2.434, 8.69, 23.883], [2.433, 1.692, 23.877], [8.83, 3.44, 23.459], [0.992, 5.188, 22.352], [10.072, 3.233, 19.77], [6.172, 0.005, 18.336], [3.277, 10.384, 18.092], [6.243, 8.694, 22.36], [5.836, 6.775, 17.993], [10.115, 7.031, 19.713], [8.95, 8.896, 19.516], [4.826, 10.442, 21.878], [4.529, 6.939, 19.691], [2.156, 5.278, 17.528], [8.829, 10.442, 23.46], [7.686, 5.191, 23.888], [2.118, 1.632, 18.113], [10.128, 1.69, 23.83], [4.876, 5.191, 23.836], [2.104, 6.939, 22.07], [6.24, 1.693, 22.361], [8.755, 9.288, 14.35], [0.859, 1.649, 20.258], [3.578, 6.939, 23.462], [3.576, 3.439, 23.461], [10.126, 10.436, 19.83], [10.073, 6.938, 21.87], [4.876, 8.689, 23.833], [0.326, 2.688, 18.031], [2.433, 5.189, 23.882], [8.758, 1.38, 19.807], [3.343, 7.742, 14.766], [8.832, 6.94, 23.461], [7.686, 8.696, 23.887], [3.862, 0.2, 14.098], [4.418, 3.504, 19.718], [8.308, 6.513, 19.123], [4.825, 6.94, 21.877], [10.128, 5.188, 23.827], [4.825, 3.44, 21.878], [2.105, 3.441, 22.065], [10.128, 8.685, 23.829], [5.928, 5.166, 20.184], [0.886, 8.712, 20.178], [5.929, 8.622, 20.235], [3.488, 1.685, 19.776], [1.989, 0.545, 14.575], [0.37, 5.108, 20.096], [7.354, 6.943, 22.077], [7.203, 1.774, 18.611], [7.098, 5.137, 18.438], [8.268, 1.45, 16.887], [3.452, 8.636, 19.832], [0.718, 4.626, 16.372], [2.982, 3.477, 18.139], [2.571, 1.708, 16.136], [0.816, 7.015, 18.131], [9.619, 3.182, 16.247], [8.063, 5.037, 16.659], [5.809, 3.363, 18.125], [4.763, 6.669, 15.979], [6.09, 8.289, 15.097], [8.325, 3.629, 18.911], [4.71, 8.858, 13.42], [9.615, 10.378, 16.217], [8.199, 8.631, 16.648], [7.193, 8.513, 18.511], [1.215, 4.528, 13.89], [0.728, 6.98, 14.721], [4.809, 2.85, 15.669], [9.981, 7.838, 13.244], [8.776, 4.166, 14.432], [3.314, 7.176, 17.669], [0.075, 1.424, 15.227]]}, "structure_after_r2SCAN": {"cell_angstrom": [10.5, 10.5, 29.0], "elements": "Si O Si Si Si O O O O Si O O Si O O O O O Si O O Si O O Si Si O Si O Si O O O O Si O O Si O Si O O O Si Si O Si Si Si O Si O O O Si O O O O O O O O Si O O O O O Si O O Hf O Hf O O O O O O Hf O O O Hf Hf O Hf O O Hf Hf Hf O O Hf O Hf O O Hf Hf Hf O Hf O O O Hf O O Hf Hf Hf O O O O O O Hf O O Hf O O O O O O O O O O Hf O O Hf Hf O O O O O O Lu O O Lu O O Lu Lu O Lu Ba O Ba Lu O O O", "tags": "0000100111000100000111001101100111011011100001101100001110011011110010002212121222122121222221112111211221222211221221211221112222211111121111111111111111111111111", "positions_angstrom": [[8.664, 9.329, 6.106], [10.185, 8.838, 6.045], [7.684, 6.596, 5.959], [7.259, 2.282, 8.385], [6.688, 9.044, 10.962], [2.057, 10.131, 6.027], [5.978, 1.662, 7.591], [0.202, 4.982, 9.667], [2.32, 5.627, 10.849], [2.751, 2.355, 8.988], [9.453, 3.037, 5.112], [3.985, 9.291, 7.502], [4.941, 5.082, 6.132], [9.778, 9.83, 9.494], [10.035, 4.465, 7.361], [1.264, 8.725, 8.091], [8.048, 9.364, 7.626], [1.68, 3.224, 8.158], [7.469, 8.053, 8.426], [1.308, 8.459, 14.038], [3.503, 7.488, 9.489], [1.844, 7.241, 15.103], [6.226, 5.941, 5.616], [8.746, 0.332, 5.496], [5.182, 4.376, 9.088], [3.738, 6.443, 10.754], [8.416, 2.32, 7.27], [8.924, 0.438, 10.356], [4.098, 3.178, 9.255], [5.539, 1.998, 6.045], [4.389, 0.881, 5.775], [10.42, 5.69, 12.079], [0.48, 7.587, 10.383], [8.031, 1.501, 9.547], [3.386, 0.126, 6.816], [2.094, 1.975, 10.425], [6.172, 4.238, 15.152], [2.026, 5.938, 5.98], [7.776, 10.257, 11.257], [0.749, 6.015, 10.756], [6.664, 3.677, 9.02], [6.88, 1.986, 5.123], [7.811, 8.13, 5.358], [4.512, 8.522, 8.804], [0.859, 4.606, 8.275], [1.589, 9.924, 10.577], [1.255, 0.872, 11.265], [1.22, 8.806, 6.469], [7.788, 4.242, 15.236], [4.933, 5.397, 10.325], [9.922, 4.499, 5.732], [8.8, 5.603, 5.337], [1.813, 5.718, 7.581], [5.887, 7.891, 8.285], [7.735, 7.268, 15.384], [10.134, 1.178, 11.188], [6.413, 8.454, 12.397], [4.932, 5.23, 7.736], [3.539, 5.602, 5.514], [5.292, 9.394, 10.086], [1.64, 1.02, 12.834], [0.9, 5.006, 5.216], [3.94, 7.15, 12.138], [0.672, 8.998, 9.581], [7.672, 8.071, 10.02], [8.319, 5.806, 14.825], [4.967, 3.49, 5.821], [1.839, 7.519, 5.727], [1.374, 7.836, 16.514], [8.409, 1.913, 5.699], [7.998, 6.759, 7.574], [3.024, 1.074, 8.06], [6.185, 3.912, 22.563], [7.297, 2.162, 22.272], [4.6, 9.184, 19.895], [10.018, 9.16, 22.075], [3.457, 3.995, 16.112], [7.628, 0.413, 24.086], [5.926, 0.493, 20.449], [4.819, 0.41, 24.038], [10.017, 2.155, 22.07], [3.521, 9.16, 23.661], [0.517, 9.319, 18.274], [2.049, 9.159, 22.269], [7.299, 9.164, 22.273], [2.021, 7.451, 18.497], [0.934, 0.409, 22.552], [3.361, 4.062, 19.888], [0.935, 7.41, 22.554], [2.377, 7.411, 24.084], [2.376, 0.412, 24.078], [8.773, 2.16, 23.659], [0.935, 3.908, 22.553], [10.037, 1.99, 19.968], [6.159, -1.245, 18.534], [3.22, 9.128, 18.315], [6.186, 7.414, 22.561], [5.834, 5.566, 18.15], [10.09, 5.746, 19.927], [8.929, 7.623, 19.769], [4.769, 9.162, 22.078], [4.493, 5.692, 19.879], [2.155, 4.04, 17.604], [8.772, 9.162, 23.661], [7.63, 3.911, 24.088], [2.099, 0.417, 18.319], [10.071, 0.411, 24.031], [4.82, 3.911, 24.037], [2.047, 5.66, 22.27], [6.183, 0.413, 22.562], [8.678, 8.344, 14.588], [0.82, 0.403, 20.446], [3.522, 5.659, 23.662], [3.519, 2.16, 23.661], [10.08, 9.186, 20.044], [10.016, 5.659, 22.071], [4.819, 7.409, 24.034], [0.374, 1.643, 18.207], [2.376, 3.91, 24.083], [8.732, 0.14, 19.981], [3.417, 6.958, 15.0], [8.775, 5.66, 23.662], [7.629, 7.416, 24.088], [3.844, -0.435, 14.177], [4.41, 2.27, 19.888], [8.298, 5.253, 19.287], [4.768, 5.66, 22.078], [10.071, 3.908, 24.028], [4.768, 2.16, 22.079], [2.048, 2.162, 22.266], [10.071, 7.405, 24.03], [5.914, 3.908, 20.358], [0.855, 7.454, 20.362], [5.906, 7.355, 20.432], [3.468, 0.465, 19.945], [1.914, -0.123, 14.512], [0.319, 3.844, 20.372], [7.297, 5.663, 22.278], [7.181, 0.544, 18.784], [7.062, 3.9, 18.601], [8.315, 0.314, 17.1], [3.432, 7.387, 20.068], [0.771, 3.487, 16.324], [3.041, 2.26, 18.229], [2.485, 0.488, 16.329], [0.831, 5.662, 18.387], [9.627, 2.118, 16.428], [8.071, 3.85, 16.818], [5.811, 2.118, 18.289], [4.748, 5.654, 16.146], [6.132, 7.304, 15.253], [8.302, 2.412, 19.1], [4.791, 8.233, 13.676], [9.692, 9.307, 16.436], [8.249, 7.574, 16.891], [7.196, 7.258, 18.73], [0.703, 3.663, 13.694], [0.851, 6.068, 14.619], [4.733, 1.792, 15.797], [10.051, 7.198, 13.436], [8.778, 3.182, 14.531], [3.314, 5.96, 17.899], [0.019, 0.399, 15.305]]}, "run_times": ["melt and quench of 2 cells with the learned potential PET-MAD, 64 runs (163 atoms): 1,997 to 6,034 s each on 4 vCPUs (AMD EPYC, Intel Xeon).", "r²SCAN relaxation, 128 runs (163 atoms): 150 to 2,032 s each on 16 vCPUs (AMD EPYC, Intel Xeon).", "HSE06 single point, 4 runs (163 atoms): 460 to 1,134 s each on 16 vCPUs (AMD EPYC, Intel Xeon)."]}